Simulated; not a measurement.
{"formula": "K2PtICl3", "space_group": "Amm2", "property": "effective masses", "method": {"name": "r²SCAN+rVV10 without spin–orbit coupling or phonons, as the bare bands' conductivity masses, averaged over each edge's carriers at 300 K", "program": "The DFT code and BoltzTraP2 26.3.1", "known_error": "In our tests against HSE06 with spin–orbit coupling, r²SCAN's mean masses were 8% off for the electrons of 12 semiconductors and 13% off for the holes of nine, which were mostly too light."}, "notes": ["A carrier's mass is the harmonic mean over directions.", "The distance to the next band is the least at one k-point, among the states within 0.1 eV of the edge.", "Spin–orbit coupling on its heavy atoms can change the masses markedly.", "Values are capped at 50 mₑ. A heavier mass is only rough, and the interpolation's noise can make it far too light.", "Coordinates of k are in the reciprocal axes of the conventional cell.", "The remaining notes are on the crystal's structure and ground state.", "In our tests on compounds of Rh, Ir, Pd, Pt or Au with oxygen or a halogen, the gap in r²SCAN+rVV10 was typically 30 to 50% narrower than HSE06's, which may itself be too wide."], "values": {"electron_mass_mₑ": 0.65, "electron_masses_by_direction_mₑ": {"along c": 0.35, "along b": 0.67, "along a": 5.0}, "electron_density_of_states_mass_mₑ": 1.0, "effective_density_of_conduction_states_at_300_K_per_cm3": 2.5e+19, "conduction_bottom_at": "zone-boundary point k = (0, 1, 0)", "distance_to_the_next_conduction_band_eV": 3.25, "hole_mass_mₑ": 1.8, "hole_masses_by_direction_mₑ": {"along a": 0.63, "along c": 22, "along b": "over 50"}, "hole_density_of_states_mass_mₑ": 6.4, "effective_density_of_valence_states_at_300_K_per_cm3": 4.1e+20, "valence_top_at": "near k = (0, 0.56, 0)", "distance_to_the_next_valence_band_eV": 0.52}, "structure": {"cell": {"a": 4.193, "b": 10.91, "c": 9.252}, "sites": [["K", "4d", 0, 0.2243, 0], ["Pt", "2b", 0.5, 0, 0.2566], ["I", "2b", 0.5, 0, 0.5359], ["Cl", "2b", 0.5, 0, 0.0007], ["Cl", "4e", 0.5, 0.2118, 0.2543]], "relaxed_in": "r²SCAN+rVV10", "starting_structure": "a calculated one, made by putting other elements into a structure from the Materials Project or the Crystallography Open Database and relaxing it with the learned potential PET-OMat"}, "ground_state": {"method": "r²SCAN+rVV10", "program": "dft", "energy_above_hull_meV_per_atom": 50, "magnetic_order": "none"}, "notes_on_the_results": {"notes": ["The valence band comes within 0.02 eV of its top at the zone-boundary point k = (0, 1, 0) too.", "Holes, whose edge lies at a point near k = (0, 0.56, 0): 0.63 mₑ along a, 22.5 along c and 350 along b, with a harmonic mean of 1.83. Their band comes within 0.02 eV of that edge at the zone-boundary point k = (0, 1, 0), where the gap counts as direct. Their density-of-states mass, with all bands and valleys, is 6.43 mₑ. At the edge's own wavevector, the next band lies 0.64 eV lower. Among the states within 0.1 eV of the edge, that vertical distance falls to about 0.52 eV."]}, "run_times": {"this_property": ["r²SCAN+rVV10 single point with band energies, 2 runs (7 atoms, 48 k-points): 9 s (bands at 1 k-point) and 16 s (bands at 52 k-points) on 4 vCPUs (Intel Xeon).", "r²SCAN+rVV10 single point with band energies, 5 runs (7 atoms, 48 k-points): from 7 s (bands at 196 k-points) to 15 s (bands at 320 k-points) on 16 vCPUs (Intel Xeon), summing to 52 s.", "BoltzTraP2, band interpolation and Boltzmann transport (7 atoms, 2 bands, 632 irreducible k-points): 16 s on 4 vCPUs (Intel Xeon).", "Together these used 17 vCPU-minutes."]}}